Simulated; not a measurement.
{"formula": "CsNa2PS4", "space_group": "I-42m", "property": "Bader charges", "method": {"name": "r²SCAN+rVV10, with Bader's analysis of the density", "program": "our DFT code", "known_error": "In our tests on over 100 crystals, our DFT code's and VASP's mean charges of an element differed by 0.01 e in the median, and by about 0.3 e at most, in perchlorates, where our DFT code's match a calculation with all the electrons."}, "notes": ["A Bader charge is not an oxidation state: in a salt it's usually smaller, and in an alloy it also counts how the atoms share the space.", "Our own script averages the atoms' charges, and gives any maximum of the density on a bond between two like atoms of a non-metal or metalloid to those atoms.", "The remaining notes are on the crystal's structure and ground state.", "The gap in r²SCAN+rVV10 is typically 20 to 30% too narrow, by our tests."], "values": {"mean_charges_e": {"Cs": 0.79, "Na": 0.86, "P": 1.61, "S": -1.03}, "mean_basin_volumes_Å3": {"Cs": 36.2, "Na": 10.9, "P": 10.4, "S": 36.2}}, "structure": {"cell": {"a": 7.064, "c": 8.55}, "sites": [["Cs", "2a", 0, 0, 0], ["Na", "4d", 0, 0.5, 0.25], ["P", "2b", 0, 0, 0.5], ["S", "8i", 0.1702, 0.1702, 0.3656]], "relaxed_in": "r²SCAN+rVV10", "starting_structure": "a calculated one from the Alexandria database"}, "ground_state": {"method": "r²SCAN+rVV10", "program": "our DFT code", "energy_above_hull_meV_per_atom": 25, "magnetic_order": "none"}, "run_times": {"this_property": ["Our DFT code, r²SCAN+rVV10 single point with Bader charges (8 atoms, 192 k-points): 12 s on 4 vCPUs (AMD EPYC)."]}}